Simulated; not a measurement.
{"formula": "PbSb2O6", "space_group": "P-31m", "property": "lattice thermal conductivity", "of": {"temperature_K": 300}, "method": {"name": "the phonons' Boltzmann equation with three-phonon, four-phonon and isotope scattering, and wave-like tunnelling between branches, on forces from r²SCAN", "program": "The DFT code, phono3py 4.13 and FourPhonon 1.3, with our own scripts for the force constants", "known_error": "In our test of r²SCAN near 300 K on 44 crystals that are bonded in three dimensions, it lay typically 13% above single crystals' measured values and 50% above polycrystals', and one in ten was off by a factor of 2."}, "notes": ["The conductivity is a mean over directions, for the perfect lattice as it is at 0 K, whether or not that survives to this temperature.", "The force constants were fitted to the forces in 100 randomly displaced supercells, with Born charges found by perturbation theory with r²SCAN.", "The strongest bonds set the cubic forces' share, which says little of a loosely held atom.", "The carriers' medians are weighted by the heat that each mode carries, and that of the free path needn't be the product of the other two. These medians follow whichever modes still carry the heat, so more scattering can raise them.", "The carriers' speed along a direction is only its part that way, and the figures that name no direction are of the mean.", "Branches are counted from the lowest at each wavevector.", "The phonons' mesh has 1,089 wavevectors, and a listed mode's share of the heat is that of all its equivalent wavevectors together. The modes nearest Γ also stand for the longer waves that the mesh misses, so their shares, and those of the lowest frequencies, depend on the mesh.", "Tunnelling between branches is in the conductivity, and is left out of the shares of the heat and of the medians.", "Wavevectors q are in the reciprocal axes of the conventional cell.", "The vibrations are calculated without spin–orbit coupling, which can shift them with such heavy atoms.", "The remaining notes are on the crystal's structure and ground state.", "The gap in r²SCAN is typically 20 to 30% too narrow, by our tests.", "With spin–orbit coupling a gap in r²SCAN is usually too narrow, so it needn't be nearer the real one than the gap without."], "structure": {"cell": {"a": 5.318, "c": 5.409}, "sites": [["Pb", "1a", 0, 0, 0], ["Sb", "2d", "1/3", "2/3", 0.5], ["O", "6k", 0.3792, 0, 0.2959]], "relaxed_in": "r²SCAN", "starting_structure": "a measured one from the Crystallography Open Database"}, "values": {"conductivity_W_per_m_K": 5.5, "conductivity_by_axis_W_per_m_K": {"a": 7.1, "b": 7.1, "c": 2.4}, "isotopically_pure_conductivity_W_per_m_K": 5.5, "conductivity_in_100_nm_grains_W_per_m_K": 4.6, "conductivity_by_axis_within_one_100_nm_grain_W_per_m_K": {"a": 5.9, "b": 5.9, "c": 1.9}, "frequency_below_which_heat_is_carried_in_100_nm_grains_cm-1": {"50%": 120, "90%": 317}, "percent_of_heat_by_the_lowest_three_branches_in_100_nm_grains": 25, "lattice_thermal_diffusivity_mm2_per_s": 2.6, "isochoric_heat_capacity_MJ_per_m3_K": 2.13, "heat_carriers": {"median_free_path_nm": 11, "median_speed_km_per_s": 2.2, "median_lifetime_ps": 4.8, "percent_of_heat_capacity_that_carries_half_the_heat": 6.4}, "heat_carriers_along_the_best_direction": {"median_speed_km_per_s": 1.8, "median_lifetime_ps": 3.7, "percent_of_heat_capacity_that_carries_half_the_heat": 3.5}, "heat_carriers_along_the_worst_direction": {"median_speed_km_per_s": 1.4, "median_lifetime_ps": 10, "percent_of_heat_capacity_that_carries_half_the_heat": 0.9}, "frequency_below_which_heat_is_carried_cm-1": {"50%": 96, "90%": 301}, "percent_of_heat_by_frequency_cm-1": {"0 to 50": 26, "50 to 100": 24, "100 to 150": 12, "150 to 200": 11, "200 to 250": 5, "250 to 300": 11, "300 to 350": 5, "350 to 400": 1, "over 400": 5}, "percent_of_heat_by_branch": {"1": 13, "2": 11, "3": 9, "4": 13, "5": 7, "6": 7, "7 to 27": 41}, "modes_that_carry_the_most_heat": [{"branch": 1, "at": "q = (1/11, 0, 1/9)", "equivalent_wavevectors": 12, "frequency_cm-1": 24, "speed_km_per_s": 2.4, "lifetime_ps": 60, "percent_of_heat": 3.6}, {"branch": 3, "at": "q = (1/11, 0, 0)", "equivalent_wavevectors": 6, "frequency_cm-1": 37, "speed_km_per_s": 5.4, "lifetime_ps": 20, "percent_of_heat": 3.2}, {"branch": 2, "at": "q = (1/11, 0, 1/9)", "equivalent_wavevectors": 12, "frequency_cm-1": 24, "speed_km_per_s": 2.7, "lifetime_ps": 37, "percent_of_heat": 2.8}, {"branch": 2, "at": "q = (1/11, 0, 0)", "equivalent_wavevectors": 6, "frequency_cm-1": 20, "speed_km_per_s": 3.0, "lifetime_ps": 36, "percent_of_heat": 1.8}, {"branch": 3, "at": "q = (1/11, 0, 1/9)", "equivalent_wavevectors": 12, "frequency_cm-1": 44, "speed_km_per_s": 4.5, "lifetime_ps": 7.4, "percent_of_heat": 1.6}, {"branch": 3, "at": "q = (0, 0, 1/9)", "equivalent_wavevectors": 2, "frequency_cm-1": 27, "speed_km_per_s": 3.8, "lifetime_ps": 28, "percent_of_heat": 0.9}, {"branch": 1, "at": "q = (1/11, 0, 0)", "equivalent_wavevectors": 6, "frequency_cm-1": 14, "speed_km_per_s": 1.9, "lifetime_ps": 42, "percent_of_heat": 0.9}, {"branch": 2, "at": "q = (2/11, −1/11, 1/9)", "equivalent_wavevectors": 6, "frequency_cm-1": 31, "speed_km_per_s": 2.2, "lifetime_ps": 39, "percent_of_heat": 0.8}], "heat_capacity_weighted_anharmonic_linewidth_percent_of_frequency": 1.2, "cubic_forces_at_classical_thermal_displacements_percent_of_harmonic": 13, "four_phonon_percent_of_heat_carrying_phonons_scattering": 14, "tunnelling_percent_of_conductivity": 4}, "ground_state": {"method": "r²SCAN", "program": "dft", "energy_above_hull_meV_per_atom": 0, "magnetic_order": "none"}, "notes_on_the_results": {"notes": ["The conductivity would be 20% higher without four-phonon scattering, and 1% lower in the relaxation-time approximation.", "Our own correction for the longest sound waves, which phono3py's mesh samples poorly, gives 6% of the conductivity.", "The grains' walls are taken to scatter every phonon. The conductivity in grains includes 0.23 W/(m K) of tunnelling, which was calculated again with the walls' scattering added to the modes' widths. The values by axis within one grain include tunnelling.", "Tunnelling isn't calculated again for the mean values without four-phonon scattering and with one isotope of each element, but is held at 0.23 W/(m K).", "By the fitted force constants, the lowest optical mode at Γ is 74 cm⁻¹, moving the atoms mostly perpendicular to c, with 62% of its kinetic energy on Pb, 26% on Sb and 12% on O; and the lowest mode of the waves that double the cell, at L, is 42 cm⁻¹, moving the atoms mostly perpendicular to c, with 75% of its kinetic energy on Pb and 19% on Sb. A mode can be low because its atoms are heavy, so these shares needn't show which atom is held most loosely.", "A separate calculation of its harmonic spectrum, by frozen waves, found no imaginary mode at its own wavevectors."]}, "run_times": {"this_property": ["Drawing of randomly displaced supercells: 1 s on 4 vCPUs (AMD EPYC).", "r²SCAN single point, 102 runs: from 9 s (27 atoms, 2×2×2 k-mesh) to 25 s (45 atoms, 2×2×2 k-mesh) on 4 vCPUs (AMD EPYC), summing to 29 min.", "r²SCAN single point, 2 runs (45 atoms, 12 k-points): 8 to 10 s each on 16 vCPUs (AMD EPYC).", "r²SCAN DFPT permittivity and Born charges with their ground state (9 atoms, 5×5×5 k-mesh, further k-points of its own for the field's response): 10 s on 16 vCPUs (AMD EPYC).", "phono3py and FourPhonon, phonon Boltzmann transport with three-phonon scattering and randomly sampled four-phonon processes, after a fit of force constants to given forces (9 atoms, 1,089 three-phonon q-points): 4.0 min on 16 vCPUs (Intel Xeon).", "Together these used 3.1 vCPU-hours."]}}